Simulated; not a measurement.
{"formula": "Ca4Te2SeS", "space_group": "P2/m", "property": "Seebeck coefficient against doping and temperature", "of": {"carriers": "electrons"}, "method": {"name": "Boltzmann equation at a constant relaxation time, on r²SCAN's bands with spin–orbit coupling and without rVV10", "program": "The DFT code and BoltzTraP2 26.3.1", "known_error": "In our only tests with gaps over 1 eV in r²SCAN, on three oxides and TiCoSb, whose gaps reach 2.2 eV, it fell short of all 14 measured coefficients, typically by a third."}, "notes": ["BoltzTraP2 interpolated the bands from 387 k-points that symmetry leaves distinct, and misses further points near the edges by about 1 meV.", "Each mass is that of one parabolic band with as many electrons and the same conductivity or Seebeck coefficient.", "The values without an axis are for grains of all orientations side by side. In so low a symmetry the axes are the conductivity's principal ones, which are found anew at each doping and temperature.", "While one sign of carrier conducts, the coefficient depends on how the relaxation time changes with energy, and not on its length. The second set of values has scattering in proportion to the density of states, which in doped crystals missed measurements by more, nearly always falling short, and sometimes had the wrong sign.", "The highest power factor is sought among the dopings of 10¹⁷ to 10²¹ per cm³ that give the coefficient the carriers' own sign, and leave the Fermi level within 0.5 eV of the gap.", "Doping only moves the Fermi level in the static crystal's bands, which is crude at 10²¹ per cm³. Phonon drag and polarons are left out, and whether the crystal can be so doped or so heated isn't calculated.", "The remaining notes are on the crystal's structure and ground state.", "The gap in r²SCAN+rVV10 is typically 20 to 30% too narrow, by our tests.", "With spin–orbit coupling a gap in r²SCAN+rVV10 is usually too narrow, so it needn't be nearer the real one than the gap without."], "caution": "Some of these results are doubtful; see the notes after them.", "values": {"net_doping_per_cm3": [1e+18, 1e+19, 1e+20, 1e+21], "seebeck_coefficient_microvolt_per_K": {"300 K": [-493, -298, -125, -31], "600 K": [-585, -388, -199, -62], "900 K": [-639, -441, -248, -90]}, "seebeck_coefficient_with_scattering_by_density_of_states_microvolt_per_K": {"300 K": [-426, -238, -89, -17], "600 K": [-530, -334, -154, -36], "900 K": [-585, -388, -199, -55]}, "seebeck_coefficient_by_axis_microvolt_per_K": {"best conducting": {"300 K": [-490, -296, -124, -31], "600 K": [-584, -386, -198, -62], "900 K": [-638, -440, -247, -91]}, "second": {"300 K": [-494, -299, -125, -32], "600 K": [-586, -388, -199, -63], "900 K": [-639, -442, -248, -89]}, "third": {"300 K": [-494, -299, -125, -32], "600 K": [-586, -388, -199, -62], "900 K": [-639, -441, -248, -90]}}, "conductivity_over_relaxation_time_1e18_per_ohm_m_s": {"300 K": [0.068, 0.68, 6.7, 61], "600 K": [0.067, 0.67, 6.6, 60], "900 K": [0.065, 0.65, 6.4, 59]}, "conductivity_over_relaxation_time_by_axis_1e18_per_ohm_m_s": {"best conducting": {"300 K": [0.071, 0.7, 6.9, 61], "600 K": [0.068, 0.68, 6.7, 61], "900 K": [0.066, 0.66, 6.5, 60]}, "second": {"300 K": [0.067, 0.67, 6.8, 61], "600 K": [0.067, 0.67, 6.6, 61], "900 K": [0.065, 0.65, 6.5, 60]}, "third": {"300 K": [0.065, 0.66, 6.6, 59], "600 K": [0.065, 0.65, 6.4, 59], "900 K": [0.063, 0.63, 6.3, 58]}}, "undoped_seebeck_coefficient_microvolt_per_K": {"900 K": -271}, "undoped_seebeck_coefficient_with_scattering_by_density_of_states_microvolt_per_K": {"900 K": 155}, "undoped_seebeck_coefficient_by_axis_microvolt_per_K": {"best conducting": {"900 K": -127}, "second": {"900 K": -164}, "third": {"900 K": -639}}, "undoped_conductivity_over_relaxation_time_1e18_per_ohm_m_s": {"900 K": 0.00039}, "undoped_conductivity_over_relaxation_time_by_axis_1e18_per_ohm_m_s": {"best conducting": {"900 K": 0.00044}, "second": {"900 K": 0.00043}, "third": {"900 K": 0.0003}}, "undoped_carriers_of_each_sign_per_cm3": {"900 K": 3700000000000000.0}, "fermi_level_above_the_conduction_band_bottom_eV": {"300 K": [-0.08, -0.01, 0.08, 0.34], "600 K": [-0.21, -0.09, 0.05, 0.34], "900 K": [-0.37, -0.19, 0.0, 0.33]}, "conductivity_mass_in_electron_masses": {"300 K": [0.42, 0.42, 0.42, 0.46], "600 K": [0.42, 0.42, 0.43, 0.47], "900 K": [0.43, 0.43, 0.44, 0.48]}, "seebeck_mass_in_electron_masses": {"300 K": [0.99, 1.0, 1.0, 1.1], "600 K": [1.0, 1.0, 1.0, 1.1], "900 K": [1.0, 1.0, 1.0, 1.1]}, "highest_power_factor_over_relaxation_time_1e10_W_per_m_K2_s": {"300 K": 10, "600 K": 29, "900 K": 52}, "doping_at_that_power_factor_per_cm3": {"300 K": 1e+20, "600 K": 2e+20, "900 K": 4e+20}, "seebeck_coefficient_at_that_power_factor_microvolt_per_K": {"300 K": -127, "600 K": -136, "900 K": -137}, "gap_of_these_bands_eV": 1.56}, "structure": {"cell": {"a": 7.418, "b": 4.283, "c": 7.459, "beta": 109.35}, "sites": [["Ca", "2m", 0.2477, 0, 0.7303], ["Ca", "2n", 0.2614, 0.5, 0.272], ["Te", "1a", 0, 0, 0], ["Te", "1e", 0.5, 0.5, 0], ["Se", "1f", 0, 0.5, 0.5], ["S", "1g", 0.5, 0, 0.5]], "relaxed_in": "r²SCAN+rVV10", "starting_structure": "a calculated one from the Alexandria database"}, "ground_state": {"method": "r²SCAN+rVV10", "program": "dft", "energy_above_hull_meV_per_atom": 40, "magnetic_order": "none"}, "notes_on_the_results": {"notes": ["The bands have a gap of 1.56 eV, against a gap of 1.80 eV without spin–orbit coupling.", "Within 0.3 eV of their bottom, the conduction bands have minima at the zone-boundary point k = (0.5, 0.5, −0.5) (one valley), at Γ (one valley, 0.01 eV higher) and at the zone-boundary point k = (0.5, 0.5, −0.5) (one valley, 0.02 eV higher). Here k is in the reciprocal axes of the conventional cell. Valleys with a barrier of under 15 meV between them count as one.", "The undoped values hang on the gap, and the coefficient above all on the assumption that electrons and holes have the same relaxation time. At 900 K the two sets disagree even in its sign, so the bands alone don't settle it. At 900 K they hold only for a perfect crystal, since a real one's defects can outnumber so few carriers. At 300 and 600 K the gap is too wide for the sums to give them."]}, "run_times": {"this_property": ["r²SCAN single point, 2 runs (8 atoms): 10 s (48 k-points) and 22 s (168 k-points) on 4 vCPUs (AMD EPYC).", "r²SCAN single point with band energies, 2 runs (8 atoms, 48 k-points): 16 s (bands at 20 k-points) and 26 s (bands at 108 k-points) on 4 vCPUs (AMD EPYC).", "r²SCAN+SOC single point with band energies, 3 runs (8 atoms, 48 k-points): from 21 s (bands at 52 k-points) to 35 s (bands at 203 k-points) on 16 vCPUs, summing to 83 s.", "BoltzTraP2, band interpolation and Boltzmann transport (8 atoms, 6 bands, 387 irreducible k-points): 6 s on 4 vCPUs (AMD EPYC).", "BoltzTraP2, band interpolation and search for valleys (8 atoms, 6 bands, 387 irreducible k-points): 4 s on 4 vCPUs (AMD EPYC).", "Together these used 28 vCPU-minutes."]}}